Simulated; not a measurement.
{"formula": "LiSr2(CN2)Br3", "space_group": "Fd-3m", "property": "point defect", "of": {"defect": "Li on Sr's site"}, "method": {"name": "DD-RSH-CAM supercell at one k-point, with the atoms held where r²SCAN left them after a search in PBEsol, and corrected for its size", "program": "VASP 6.6.1, with our DFT code for the band gap and the permittivities, and pydefect 0.10.1 for the correction"}, "notes": ["Charges from +1 to −1 were calculated, in a supercell of 72 atoms whose images lie 10.3 Å apart. There, at one mean-value k-point, away from Γ, VASP relaxed seven defect structures with PBEsol, and then, with r²SCAN, the best at each charge that the defect held. A relaxation stops, often at its first step in the second functional, once it is predicted to gain under 4 meV more in the first or 8 meV in the second, and that gain is counted. One that runs out of steps may have up to 50 meV left. The size correction (after Kumagai and Oba) uses a static permittivity of 12.5.", "Only the nearest neighbours are listed, so longer bonds may be left out.", "The remaining notes are on the crystal's structure and ground state.", "The gap in r²SCAN is typically 20 to 30% too narrow, by our tests."], "values": {"host_band_gap_eV": 6.71, "stable_charges": [0, -1], "further_charges_may_be_stable": true, "transition_levels": [{"charges": "0/-1", "above_valence_band_eV": 1.49, "below_conduction_band_eV": 5.22}]}, "structure": {"origin_choice": 2, "cell": {"a": 14.632}, "sites": [["Li", "16c", 0, 0, 0], ["Sr", "32e", 0.2783, 0.2783, 0.2783], ["C", "16d", 0.5, 0.5, 0.5], ["N", "32e", 0.4517, 0.4517, 0.4517], ["Br", "48f", 0.3211, 0.125, 0.125]], "relaxed_in": "r²SCAN", "starting_structure": "a calculated one from the Materials Project"}, "ground_state": {"method": "r²SCAN", "program": "our DFT code", "energy_above_hull_meV_per_atom": 0, "magnetic_order": "none"}, "notes_on_the_results": {"notes": ["VASP then ran DD-RSH-CAM on three of the defect's structures and on the perfect cell, with the atoms held. Those are the states that were stable in r²SCAN or might become so, and the hybrid hasn't tested any other charge. The valence-band top is the perfect cell's highest level, moved by r²SCAN's step from its k-point to the true top, and the gap of 6.7 eV is DD-RSH-CAM's by our DFT code. DD-RSH-CAM's share of exact exchange falls from 100% at short range to 30% at long range, which is the inverse of the crystal's electronic permittivity, and is half way between at 0.4 Å.", "As the Fermi level rises through the gap, the defect's charge goes from 0 to −1. (0/−1) lies 1.49 eV above the valence-band top and 5.22 eV below the conduction-band bottom. No positive state was found to be stable in the gap (but no starting structure put a second hole into the first one's distortion).", "Counting from the valence-band top, the study from r²SCAN's energies, in HSE06's gap of 5.2 eV, has (0/−1) at 1.12 eV. That puts (0/−1) 4.11 eV below HSE06's conduction-band bottom. That study's energy at a charge of 0 isn't plain r²SCAN's, whose self-interaction tends to spread a carrier. The trapped hole's energy is taken from its orbital, as calculated in the same structure without that carrier.", "At a charge of −1, it has 3 N at 2.01 Å, where Sr had 3 N at 2.57 Å and 3 Br at 3.23 Å (of which 3 Br are now 4.01 Å away), and lies 0.9 Å off the site. At a charge of 0, with one unpaired electron and 79% of the atoms' spin on two N, it has 3 N at 1.97 to 2.19 Å, where Sr had 3 N at 2.57 Å and 3 Br at 3.23 Å (of which 3 Br are now 3.83 to 4.04 Å away), and lies 0.9 Å off the site.", "With self-interaction taken out, the study in r²SCAN traps a hole 1.12 eV from the valence-band top, at a charge of 0. Methods can differ by half an eV or more on such a carrier, even on one structure."], "on_the_method": {"known_error": "This sort of defect wasn't checked systematically, but donors' levels deeper than 0.1 eV were 0.4 eV from measured ones on average, and anion vacancies' 0.2 eV."}}, "run_times": {"this_property": ["Our DFT code, r²SCAN DFPT permittivity and Born charges with their ground state (36 atoms, 16 k-points, further k-points of its own for the field's response): 19 s on 16 vCPUs (AMD EPYC).", "Our DFT code, RPA@r²SCAN dielectric matrix at one q-point with its ground state (36 atoms, 1 k-point, 3,267 empty bands, 100 eV screening cutoff): 3.4 min on 16 vCPUs (Intel Xeon).", "Our DFT code, DD-RSH-CAM single point (36 atoms, 2×2×2 k-mesh): 3.0 min on 16 vCPUs (Intel Xeon).", "Our DFT code, r²SCAN single point (36 atoms, 16 k-points): 15 s on 4 vCPUs (Intel Xeon).", "Our DFT code, HSE06 single point (36 atoms, 2×2×2 k-mesh): 86 s on 16 vCPUs (Intel Xeon).", "Our DFT code, r²SCAN single point with band energies (36 atoms, 3×3×3 k-mesh, bands at 4 k-points): 48 s on 4 vCPUs (Intel Xeon).", "Our DFT code, r²SCAN DFPT Γ-point phonons, permittivity and Born charges with their ground state (36 atoms, 16 k-points, further k-points of its own for the field's response): 2.1 min on 16 vCPUs (Intel Xeon).", "pydefect, finite-size charge corrections, 14 runs: 2 to 7 s each on 4 vCPUs, summing to 46 s.", "Its runs, timed or not, include those on the perfect crystal, and the semilocal search for the defect's structures."]}}